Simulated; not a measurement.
{"formula": "C14H15N3O4", "space_group": "P-1", "property": "band gap", "method": {"name": "HSE06, without phonons or spin–orbit coupling, but for the values that name the coupling", "program": "dft", "known_error": ""}, "notes": ["Coordinates of k are in the reciprocal axes of the conventional cell."], "structure": {"cell": {"a": 6.38, "b": 7.826, "c": 13.534, "alpha": 79.65, "beta": 78.41, "gamma": 75.22}, "sites": [["C", "2i", 0.011, 0.1415, 0.0962], ["C", "2i", 0.0123, 0.0421, 0.3618], ["C", "2i", 0.0907, 0.1878, 0.8194], ["C", "2i", 0.088, 0.2776, 0.5552], ["C", "2i", 0.0917, 0.2047, 0.3129], ["C", "2i", 0.1472, 0.3523, 0.7715], ["C", "2i", 0.1301, 0.8251, 0.145], ["C", "2i", 0.1703, 0.882, 0.3714], ["C", "2i", 0.1794, 0.9887, 0.1021], ["C", "2i", 0.207, 0.9635, 0.6034], ["C", "2i", 0.2086, 0.868, 0.8672], ["C", "2i", 0.2564, 0.0304, 0.8272], ["C", "2i", 0.2566, 0.1263, 0.5609], ["C", "2i", 0.2649, 0.3234, 0.0263], ["H", "2i", 0.1261, 0.4059, 0.5239], ["H", "2i", 0.2289, 0.6331, 0.6819], ["H", "2i", 0.2543, 0.465, 0.0023], ["H", "2i", 0.2349, 0.5797, 0.1892], ["H", "2i", 0.3211, 0.3544, 0.7492], ["H", "2i", 0.3378, 0.8445, 0.6089], ["H", "2i", 0.3418, 0.8831, 0.3439], ["H", "2i", 0.3354, 0.7461, 0.87], ["H", "2i", 0.3496, 0.9929, 0.0753], ["H", "2i", 0.3446, 0.2497, 0.9625], ["H", "2i", 0.3559, 0.2763, 0.0899], ["H", "2i", 0.3555, 0.5295, 0.3798], ["H", "2i", 0.4258, 0.0367, 0.7977], ["H", "2i", 0.4242, 0.1381, 0.5332], ["H", "2i", 0.3948, 0.362, 0.325], ["O", "2i", 0.0434, 0.3054, 0.0582], ["O", "2i", 0.2911, 0.1988, 0.2885], ["O", "2i", 0.2979, 0.6821, 0.1523], ["O", "2i", 0.4698, 0.4275, 0.3566], ["N", "2i", 0.0048, 0.5058, 0.2465], ["N", "2i", 0.0625, 0.6434, 0.7042], ["N", "2i", 0.1237, 0.7251, 0.4117]], "relaxed_in": "r²SCAN+rVV10", "starting_structure": "a measured one from the Crystallography Open Database"}, "values": {"band_gap_eV": 2.62, "gap_type": "indirect, but nearly direct", "valence_top_at": "zone-boundary point k = (0, 0.5, 0.5)", "conduction_bottom_at": "zone-boundary point k = (0.5, 0.5, 0.5)", "least_direct_gap_eV": 2.63, "least_direct_gap_at": "zone-boundary point k = (0.5, 0.5, 0.5)", "band_gap_with_spin_orbit_eV": 2.62}, "ground_state": {"method": "r²SCAN+rVV10", "program": "dft", "energy_above_hull_meV_per_atom": 230, "band_gap_eV": 1.95, "magnetic_order": "none"}, "notes_on_the_results": {"notes": ["Spin–orbit coupling doesn't change the gap in r²SCAN on this structure, and so is taken not to change HSE06's.", "The remaining notes are on the crystal's structure and ground state.", "Its volume ends 6% smaller than in the measured structure from which it began. The calculation leaves out thermal and zero-point expansion."]}, "run_times": {"this_property": ["HSE06 single point with band energies (72 atoms, 18 k-points, bands at 7 k-points): 78 s on 32 vCPUs (Intel Xeon).", "r²SCAN single point, 2 runs (72 atoms): 13 s (18 k-points) and 51 s (72 k-points) on 16 vCPUs (Intel Xeon).", "r²SCAN single point with band energies, 4 runs (72 atoms, 18 k-points): from 24 s (bands at 15 k-points) to 39 s (bands at 37 k-points) on 16 vCPUs (Intel Xeon), summing to 2.0 min.", "r²SCAN+SOC single point with band energies (72 atoms, 18 k-points, with a search for the band edges over many further k-points): 38 s on 16 vCPUs (Intel Xeon).", "Together these used 1.7 vCPU-hours.", "Of these, the runs added for a study of the band edges with spin–orbit coupling (methods run: r²SCAN, r²SCAN+SOC) used 59 vCPU-minutes.", "A calculation may also rest on runs that weren't added for it."]}}